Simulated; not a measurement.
{"formula": "Na2S5", "space_group": "Pba2", "property": "refractive index and optical absorption", "method": {"name": "r²SCAN by independent particles, moved to HSE06's gap, without excitons, local fields, phonons or spin–orbit coupling", "program": "dft", "known_error": "In our tests on 54 crystals with direct gaps over 1.2 eV, it missed the refractive index measured below the gap by 3% on average, while Abbe numbers were about a quarter too high, and absorption near the edge was often only half the measured."}, "notes": ["Local fields, which are strong in a molecule or a molecular ion, would lower the index most along its bonds, and can halve the birefringence.", "The onsets share the error of HSE06's gap. In our tests on 150 semiconductors to which it gave 1 to 4 eV, HSE06 missed the measured gap by 0.3 eV on average, and was up to about 1 eV too narrow in ionic ones.", "Coordinates of k are in the reciprocal axes of the conventional cell.", "The remaining notes are on the crystal's structure and ground state.", "The gap in r²SCAN is typically 20 to 30% too narrow, by our tests."], "structure": {"cell": {"a": 7.398, "b": 10.513, "c": 4.109}, "sites": [["Na", "4c", 0.0765, 0.2898, 0], ["S", "2a", 0, 0, 0.1207], ["S", "4c", 0.1917, 0.6812, 0.5002], ["S", "4c", 0.2345, 0.9965, 0.4001]], "relaxed_in": "r²SCAN", "starting_structure": "a calculated one from the Open Quantum Materials Database"}, "values": {"refractive_index_at_long_wavelengths": 2.16, "electronic_permittivity": 4.68, "refractive_index_at_589_nm": 2.29, "refractive_index_at_589_nm_by_polarisation": {"along a": 2.47, "along b": 2.37, "along c": 2.03}, "birefringence_at_long_wavelengths": 0.348, "birefringence_at_589_nm": 0.447, "abbe_number": null, "onset_of_direct_absorption_at_1_per_μm_eV": 2.72, "onset_above_band_gap_eV": 0.18, "onset_of_direct_absorption_at_10_per_μm_eV": 3.48, "direct_absorption_at_589_nm_per_μm": 0, "efficiency_of_an_ideal_solar_cell_0.5_μm_thick_by_direct_absorption_percent": 8.0}, "ground_state": {"method": "r²SCAN", "program": "dft", "energy_above_hull_meV_per_atom": 0, "magnetic_order": "none"}, "notes_on_the_results": {"notes": ["Every transition is moved up by 0.80 eV, which makes the least direct gap 2.64 eV, as in HSE06. The band gap in HSE06 is 2.53 eV, and without phonons nothing is absorbed between the two.", "The transition across r²SCAN's least direct gap, at a point near k = (0.08, 0, 0), is weak: its Kane energy 2|p|²/m is 0.24 eV, as a mean over polarisations (0.00 along a, 0.71 along b and 0.00 along c). The first transition at that point whose mean Kane energy is 1 eV or more lies 1.54 eV higher.", "Some polarisation reaches 1 per μm at 2.64 eV, and at 3.03 eV all of them do, a spread of 0.39 eV. By axis, it is first reached at 2.84 eV along a, 2.64 eV along b and 3.03 eV along c.", "Up to 10 eV, the mean ε₂, smoothed by 0.1 eV, has peaks of 5.1 at 4.7 eV, 5.8 at 7.7 eV and 7.3 at 9.2 eV.", "The mean index rises by 0.1429 from 656 to 486 nm, for an Abbe number of 9.0, which doesn't count, since the crystal absorbs at or near those wavelengths.", "The mean indices, the absorption, its onsets and the efficiency are from n and k averaged over the three principal polarisations, whose permittivities are the eigenvalues of the complex tensor. The electronic permittivity is the mean of those eigenvalues in the static limit, and so needn't be the mean index squared.", "Sunlight (AM1.5G) offers 5.8 mA/cm² above the band gap of 2.53 eV, of which a film 500 nm thick on a mirror, with no reflection at its front, absorbs 3.9 by direct transitions. With only the radiative loss of a perfect absorber with that gap, a film's efficiency would be 8.0%."]}, "run_times": {"this_property": ["HSE06 single point with band energies (14 atoms, 32 k-points, bands at 2 k-points): 59 s on 16 vCPUs (Intel Xeon).", "r²SCAN single point with independent-particle optics (14 atoms, 60 k-points, 30-point k-mesh for the optics, 108 bands, k·p interpolation between the k-points): 58 s on 4 vCPUs (Intel Xeon).", "r²SCAN single point with independent-particle optics (14 atoms, 60 k-points, 1 k-point for the optics, 24 empty bands): 25 s on 4 vCPUs (Intel Xeon).", "Together these used 21 vCPU-minutes."]}}